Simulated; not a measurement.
{"formula": "WCo3", "space_group": "P-6m2", "property": "vacancy", "of": {"defect": "W vacancy", "charge": 0}, "method": {"name": "r²SCAN supercell, relaxed in a fixed cell", "program": "dft", "known_error": "In 25 pure metals the vacancy's energy was 0.3 eV from the measured one on average and up to 1.1 eV off; no alloy or metallic compound was checked, and of magnetic compounds only two oxides, whose O vacancies were 0.3 and 0.9 eV too high."}, "notes": ["It is in an antiferromagnetic supercell of 104 atoms that repeats every 9.5 Å.", "The values leave out spin–orbit coupling.", "The remaining notes are on the crystal's structure and ground state.", "r²SCAN can give a metal moments that are too large, or that the real one lacks, and can choose the wrong order."], "caution": "Some of these results are doubtful; see the notes after them.", "structure": {"cell": {"a": 2.624, "c": 8.227}, "sites": [["W", "1a", 0, 0, 0], ["Co", "1b", 0, 0, 0.5], ["Co", "2h", "1/3", "2/3", 0.2674]], "relaxed_in": "r²SCAN", "starting_structure": "an ordered model of a disordered alloy, made by putting other elements into a structure from the Materials Project or the Crystallography Open Database and relaxing it with the learned potential PET-OMat"}, "values": {"formation_energy_with_its_atom_put_in_its_element_eV": 0.11, "the_same_with_no_atom_moved_eV": 1.0, "element_as": "bcc W (space group Im-3m)", "change_of_net_moment_muB": 0.0}, "ground_state": {"method": "r²SCAN", "program": "dft", "energy_above_hull_meV_per_atom": 305, "magnetic_order": "antiferromagnetic"}, "notes_on_the_results": {"notes": ["Relaxing moves the nearest atoms: 6 W by 0.10 Å inwards on average; 6 Co by 0.11 Å inwards on average.", "A learned potential (PET-OMat) gave DFT its first guess, and found no other low minimum by pushing the atoms around this vacancy.", "The crystal lies above a mixture that has elemental W, so W's chemical potential in it may be above the element's, which would raise the energy by as much.", "The remaining notes are on the crystal's structure and ground state.", "Another structure of this formula, a measured one (COD 1524836) in space group P6_3/mmc, lies 217 meV per atom below the crystal."]}, "run_times": {"this_property": ["The learned potential PET-OMat, relaxations of a supercell with a vacancy (103 atoms, 1 defect position): 76 s on 16 vCPUs (AMD EPYC).", "r²SCAN relaxation in a fixed cell, 2 runs (18 k-points, spin-polarised): 8.3 min (104 atoms, 5 steps) and 14 min (103 atoms, 8 steps) on 16 vCPUs (AMD EPYC).", "r²SCAN single point, 3 runs (spin-polarised): from 18 s (8 atoms, 234 k-points) to 5.2 min (103 atoms, 18 k-points) on 16 vCPUs (AMD EPYC), summing to 7.0 min.", "r²SCAN single point (103 atoms, 108 k-points, spin-polarised): 41 min on 32 vCPUs (Intel Xeon).", "Together these used 30 vCPU-hours.", "Its runs, timed or not, include those on the perfect crystal, but not any shared ones behind its element's energy."]}}